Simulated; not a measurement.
{"formula": "CoRhIO6", "space_group": "P-31c", "property": "electric field gradients and quadrupole couplings", "method": {"name": "r²SCAN", "program": "dft", "known_error": "In our tests on 74 crystals, none a known magnet or with a U, 83 quadrupole couplings lay typically 10% from the measured ones, but small ones can be far off, and in four salts with nearly degenerate d orbitals Fe's Mössbauer splittings were mostly 1.6 to 3 times too large."}, "notes": ["The gradients are for atoms at rest. Vzz is the tensor's principal value of largest size. A coupling is the size of eQVzz/h, for the isotope's tabulated quadrupole moment Q (Stone, IAEA, INDC(NDS)-0833, 2021).", "Spin–orbit coupling is left out, which can move the gradients at and beside I. In our tests it moved some heavy elements' by next to nothing, and Bi's in Bi₂Se₃ by over half.", "The gradients are those of the magnetic state, whose order, uneven filling of the orbitals or slight distortion can give a site a gradient or an asymmetry that the structure's symmetry forbids. Where it makes a site's atoms differ, the largest is given. An NQR line leaves out the hyperfine field of that order, which would split it.", "The remaining notes are on the crystal's structure and ground state.", "r²SCAN can choose the wrong magnetic order, or give one to a crystal that really has none."], "caution": "The crystal's structure or ground state is in some doubt; see the notes after the results.", "values": {"sites": {"Co": {"Vzz_1e21_V_per_m2": 8.97, "asymmetry": 0.0, "isotope": "59Co", "quadrupole_coupling_size_MHz": 91.1, "highest_NQR_line_MHz": 19.5}, "Rh": {"Vzz_1e21_V_per_m2": -2.43, "asymmetry": 0.0}, "I": {"Vzz_1e21_V_per_m2": 4.78, "asymmetry": 0.0, "Vzz_axis": "along c", "isotope": "127I", "quadrupole_coupling_size_MHz": 79.6, "highest_NQR_line_MHz": 23.9}, "O": {"Vzz_1e21_V_per_m2": -14.7, "asymmetry": 0.74, "isotope": "17O", "quadrupole_coupling_size_MHz": 9.07, "highest_NQR_line_MHz": 2.5}}}, "structure": {"cell": {"a": 5.1, "c": 8.803}, "sites": [["Co", "2b", 0, 0, 0], ["Rh", "2c", "1/3", "2/3", 0.25], ["I", "2d", "2/3", "1/3", 0.25], ["O", "12i", 0.0137, 0.3548, 0.6308]], "relaxed_in": "r²SCAN", "starting_structure": "a calculated one from the Alexandria database"}, "ground_state": {"method": "r²SCAN", "program": "dft", "energy_above_hull_meV_per_atom": 109, "magnetic_order": "antiferromagnetic"}, "notes_on_the_results": {"notes": ["By Löwdin's projections, I's p orbital along the axis of Vzz holds 0.83 electrons, and the two across it 0.84 each on average. These counts move charge from anions to cations, so they compare only between sites with like neighbours, and to about 0.03 electron. In our tests an imbalance of under 0.2 electron followed the gradient poorly.", "The remaining notes are on the crystal's structure and ground state.", "Without a U, the gap in r²SCAN of a compound with moments on an open d shell can be several times too narrow."]}, "run_times": {"this_property": ["r²SCAN single point with electric field gradients (18 atoms, 320 k-points, spin-polarised): 37 s on 16 vCPUs (Intel Xeon).", "r²SCAN single point (18 atoms, 320 k-points, spin-polarised): 43 s on 16 vCPUs (Intel Xeon).", "Together these used 21 vCPU-minutes."]}}